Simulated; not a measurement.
{"formula": "C9H9Br2CuN2", "space_group": "C2/m", "property": "orbital make-up of the electronic states", "method": {"name": "r²SCAN+rVV10, with Löwdin's projections of the states", "program": "our DFT code", "known_error": "In our tests on 61 crystals, our DFT code and VASP agreed within 0.05 eV on a centre and 1 point on a share nine times in ten, but another choice of orbitals often changes a share by 10 to 60% of itself, and typically moves a centre by 0.1 eV, or by 0.3 for an early metal's d and 0.7 for a metal's p."}, "notes": ["Our DFT code projects the states on free atoms' orbitals, made orthogonal by Löwdin's method, and our own script averages over energy, so counts and shares are approximate.", "A shell's centre is the mean energy of the middle 80% of its filled states, over all its element's atoms, and its marks are the means around their 10% and 90% points. Its count includes its share of the bonds, so a formally empty shell has one too.", "Energies are from the valence-band top, and states are counted down to −12 eV. A shell may have gaps between its marks, so its centre is a mean and needn't be a level. Weight in a distant band can pull a mark far out, and the centre too.", "The shares of the highest filled and the lowest empty state are means over any states that are degenerate with them. Those within 0.3 eV can differ, since a flatter band nearby can outweigh that state.", "The rest of the states lies in shells that aren't named, such as most elements' outer s, or in no orbital, as between the atoms. Most metals' empty p shells aren't projected on, so their neighbours' counts and shares take in part of that weight.", "These states are calculated without spin–orbit coupling, which would split Br 4p.", "The remaining notes are on the crystal's structure and ground state.", "r²SCAN binds monovalent Cu in halides too weakly against divalent Cu and the metal, by 0.3 to 0.5 eV for each Cu atom in our tests against measurement. So it makes the real CuCl, CuBr and CuI unstable, and halides with less Cu too stable.", "r²SCAN+rVV10 puts Cu's and Ag's filled d levels too high, so such a compound's gap is typically 0.6 to 1.1 eV too narrow, and can close."], "caution": "Some of these results are doubtful; see the notes after them.", "structure": {"cell": {"a": 15.306, "b": 6.165, "c": 10.927, "beta": 97.45}, "sites": [["N", "4i", 0.1091, 0, 0.5449], ["N", "4i", 0.2101, 0, 0.775], ["H", "4i", 0.0015, 0, 0.6405], ["H", "4i", 0.0926, 0, 0.8491], ["H", "4i", 0.1973, 0, 0.3585], ["H", "4i", 0.2167, 0, 0.9664], ["H", "4i", 0.3612, 0, 0.3711], ["H", "4i", 0.386, 0, 0.7662], ["H", "4i", 0.4531, 0, 0.5765], ["H", "8j", 0.1965, 0.3558, 0.0934], ["Cu", "4g", 0, 0.288, 0], ["C", "4i", 0.0729, 0, 0.6476], ["C", "4i", 0.1228, 0, 0.7649], ["C", "4i", 0.1984, 0, 0.5546], ["C", "4i", 0.2394, 0, 0.4465], ["C", "4i", 0.2523, 0, 0.671], ["C", "4i", 0.2618, 0, 0.8973], ["C", "4i", 0.3297, 0, 0.4547], ["C", "4i", 0.3443, 0, 0.6783], ["C", "4i", 0.3818, 0, 0.5704], ["Br", "4i", 0.0921, 0, 0.121], ["Br", "4i", 0.4252, 0, 0.1441]], "relaxed_in": "r²SCAN+rVV10", "starting_structure": "a measured one from the Crystallography Open Database"}, "values": {"filled_shells": {"N 2p": {"electrons_per_atom": 2.9, "centre_eV": -6.21, "lower_mark_eV": -10.0, "upper_mark_eV": -2.6}, "H 1s": {"electrons_per_atom": 0.6, "centre_eV": -7.13, "lower_mark_eV": -10.3, "upper_mark_eV": -5.0}, "Cu 3d": {"electrons_per_atom": 9.8, "centre_eV": -0.86, "lower_mark_eV": -2.9, "upper_mark_eV": -0.1}, "C 2p": {"electrons_per_atom": 2.7, "centre_eV": -6.53, "lower_mark_eV": -10.3, "upper_mark_eV": -2.7}, "Br 4p": {"electrons_per_atom": 5.6, "centre_eV": -2.99, "lower_mark_eV": -4.4, "upper_mark_eV": -0.9}}, "shares_within_0.3_eV_of_the_valence_band_top_percent": {"Cu 3d": 71, "Br 4p": 24, "C 2p": 2, "N 2p": 1, "the rest": 2}, "shares_within_0.3_eV_of_the_conduction_band_bottom_percent": {"C 2p": 51, "N 2p": 37, "Cu 3d": 4, "Br 4p": 4, "H 1s": 2, "the rest": 3}, "shares_of_the_highest_filled_state_percent": {"Cu 3d": 75, "Br 4p": 22, "C 2p": 1, "the rest": 2}, "shares_of_the_lowest_empty_state_percent": {"C 2p": 55, "N 2p": 36, "Br 4p": 3, "Cu 3d": 2, "H 1s": 2, "the rest": 2}}, "ground_state": {"method": "r²SCAN+rVV10", "program": "our DFT code", "energy_above_hull_meV_per_atom": 247, "magnetic_order": "none"}, "notes_on_the_results": {"notes": ["What a shell has below the lowest energy that is counted, as in the 2s bands of N, O and F, is left out, so its count can be short. That limit may run through a band here, so the marks and centres of N 2p, H 1s and C 2p may depend on it."]}, "run_times": {"this_property": ["Our DFT code, r²SCAN+rVV10 single point with density of states (46 atoms, 75 k-points, 500-point k-mesh for the density of states): 95 s on 16 vCPUs (AMD EPYC)."]}}